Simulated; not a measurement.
{"formula": "LiYCuIn", "space_group": "F-43m", "property": "plasma frequency and Fermi velocity", "method": {"name": "r²SCAN", "program": "The DFT code and BoltzTraP2 26.3.1", "known_error": "In our tests on 28 metals, its plasma frequencies missed the measured ones by 13% in the median and were mostly too high, most of all in the magnets Fe and FeSn, at 1.7 and 2.6 times the measured."}, "notes": ["BoltzTraP2 interpolated the bands from 624 irreducible k-points. The sums over the Fermi surface are at 300 K, without spin–orbit coupling. The plasma frequency is Drude's, unscreened. All electrons are taken to have one mean free path λ, which isn't calculated. Correlations that make electrons heavier are left out."], "values": {"plasma_frequency_eV": 1.69, "rms_fermi_velocity_1e5_m_per_s": 3.52, "resistivity_times_mean_free_path_1e-16_ohm_m2": 62.5}, "structure": {"cell": {"a": 6.652}, "sites": [["Li", "4a", 0, 0, 0], ["Y", "4c", 0.25, 0.25, 0.25], ["Cu", "4b", 0.5, 0.5, 0.5], ["In", "4d", 0.75, 0.75, 0.75]], "relaxed_in": "r²SCAN", "starting_structure": "a calculated one from the Open Quantum Materials Database"}, "ground_state": {"method": "r²SCAN", "program": "dft", "energy_above_hull_meV_per_atom": 0, "magnetic_order": "none"}, "notes_on_the_results": {"notes": ["On their own k-mesh, these sums have 0.16 states per eV and atom at the Fermi level."]}, "run_times": {"this_property": ["r²SCAN single point with band energies, 7 runs (4 atoms, 9×9×9 k-mesh): from 7 s (bands at 256 k-points) to 22 s (bands at 320 k-points) on 4 vCPUs (Intel Xeon), summing to 97 s.", "BoltzTraP2, band interpolation and Boltzmann transport, 4 runs (4 atoms, 4 bands): from 4 s (45 irreducible k-points) to 8 s (624 irreducible k-points) on 4 vCPUs (Intel Xeon), summing to 21 s.", "Together these used 7.9 vCPU-minutes."]}}